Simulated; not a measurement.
{"formula": "TiSn7O16", "space_group": "Immm", "property": "point defect", "of": {"defect": "F on O's site", "site": ["O", "8l", 0, 0.1904, 0.1189]}, "method": {"name": "r²SCAN supercell at one k-point, searched from several starting structures in PBEsol, corrected for its size, and set against HSE06's band edges", "program": "VASP 6.6.1, with our DFT code for the band edges and the permittivity, and pydefect 0.10.1 for the correction", "known_error": "Twenty donors' levels were 0.15 eV from measured ones on average, but the seven deeper than 0.1 eV were 0.4 off and the worst 1.4; formation energies were 0.5 eV off for Schottky and Frenkel pairs, nearly all in halides, and a like calculation of neutral oxygen vacancies was 0.8 eV off."}, "notes": ["Charges from +1 to −1 were calculated, in a supercell of 96 atoms whose images lie 9.5 Å apart. There, at one mean-value k-point, away from Γ, VASP relaxed ten defect structures with PBEsol, and then, with r²SCAN, the best at each charge that the defect held. A relaxation stops, often at its first step in the second functional, once it is predicted to gain under 4 meV more in the first or 8 meV in the second, and that gain is counted. One that runs out of steps may have up to 50 meV left. The size correction (after Kumagai and Oba) uses a static permittivity of 13.3 to 18.1 by axis. Of three sites it is on the one that is lowest at a charge of +1, by 0.30 and 0.35 eV in PBEsol. Its other charges were started only there, and on another site its levels may differ. Of the five sites that O has, only three were calculated.", "Only the nearest neighbours are listed, so longer bonds may be left out. In such a compound of Ti, HSE06's gap may be too wide as well as too narrow, and the levels' depths err with it. The edges' error also passes into the formation energies of charged states, and of those with a shallow or localised carrier.", "The remaining notes are on the crystal's structure and ground state.", "The gap in r²SCAN is typically 20 to 30% too narrow, by our tests."], "caution": "Some of these results are doubtful; see the notes after them.", "values": {"host_band_gap_eV": 3.39, "stable_charges": [1, 0], "further_charges_may_be_stable": true, "transition_levels": [{"charges": "+1/0", "above_valence_band_eV": 2.75, "below_conduction_band_eV": 0.63, "kind": "electron localised at the defect"}], "formation_energy_with_fermi_level_at_valence_band_top_eV": {"+1": -2.65, "0": 0.1}, "formation_energy_with_fermi_level_in_mid_gap_eV": -0.96, "growth_for_these_energies": {"favours_the_defect": "most", "chemical_potentials_from_elements_at_0_K_eV": {"F": -3.56, "O": -2.76}, "in_equilibrium_with": ["the phases into which the crystal would decompose, in its place", "solid TiO₂ from the Materials Project", "solid Sn₄OF₆ from the Materials Project", "solid TiSn₆F₁₆ from the Materials Project"]}, "unpaired_electrons": {"+1": 0, "0": 1}, "capture_of_a_carrier": {"charge_before": 0, "captures": "hole", "zero_phonon_line_eV": 2.75, "relaxation_energy_eV": 0.81, "mean_phonon_energy_meV": 76, "huang_rhys_factor": 10.6, "classical_barrier_to_nonradiative_capture_eV": 1.17, "emission_peak_if_radiative_eV": 1.95, "emission_width_at_300_K_eV": 0.62}}, "structure": {"cell": {"a": 6.7, "b": 6.708, "c": 12.692}, "sites": [["Ti", "2a", 0, 0, 0], ["Sn", "2c", 0.5, 0.5, 0], ["Sn", "4i", 0, 0, 0.2474], ["Sn", "4j", 0.5, 0, 0.1236], ["Sn", "4j", 0.5, 0, 0.3757], ["O", "4e", 0.2988, 0, 0], ["O", "4f", 0.1955, 0.5, 0], ["O", "8l", 0, 0.1904, 0.1189], ["O", "8l", 0, 0.1944, 0.374], ["O", "8m", 0.3058, 0, 0.2499]], "relaxed_in": "r²SCAN", "starting_structure": "an ordered model of a disordered alloy, made by putting other elements into a structure from the Materials Project or the Crystallography Open Database and relaxing it with the learned potential PET-OMat"}, "ground_state": {"method": "r²SCAN", "program": "our DFT code", "energy_above_hull_meV_per_atom": 15, "magnetic_order": "none"}, "notes_on_the_results": {"notes": ["Aligned by the mean electrostatic potential, HSE06's valence-band top lies 0.86 eV below r²SCAN's, and its conduction-band bottom 0.18 eV above r²SCAN's, whose gap is 2.35 eV with the supercell's settings. These values leave out spin–orbit coupling, which hardly changes the ground state's gap. Unless it is said below, a deep level stays put while those edges move, so its depth changes by that edge's shift.", "At the level (+1/0) the electron is localised on a single Ti (one with 1 F and 5 O neighbours). Its energy is taken from the orbital that it fills, in the distorted cell with that orbital empty, since r²SCAN would spread it out, and moves with the conduction-band bottom from r²SCAN to HSE06. It isn't known whether the defect can turn negative, since no starting structure put a second electron into the first one's distortion.", "At a charge of +1, it has 2 Sn at 2.17 Å, 1 Ti at 2.21 Å and 1 O at 2.54 Å, where O had 1 Ti at 1.98 Å, 2 Sn at 2.07 Å and 1 O at 2.56 Å. At a charge of 0 the defect has the localised electron. 89% of its orbital is on one Ti. The Ti's 5 bonds to O, of 1.84 to 1.99 Å, lengthen by between 0.03 and 0.12 Å, and its bond to F, of 2.21 Å, shortens by 0.04 Å.", "These energies put the crystal 15 meV per atom above its competing phases of other formulas, which is within the functional's error, so it is taken as level with them, which narrows the chemical potentials' range or fixes them.", "At a charge of 0 the defect can capture a hole from the valence-band top, which frees 2.75 eV. The atoms then move, by 1.5 amu^½ Å in mass-weighted distance, and give 0.81 eV to phonons, so the emission peaks at 1.95 eV. Of that relaxation, 0.29 eV is the correction for the cell's size, mostly for the ions' polarisation beyond it. The motion and its forces are only those within the cell. By the forces that set off that motion, the phonons' mean energy is 76 meV, and so the Huang–Rhys factor is 11. That makes the band 0.58 eV wide at half its height in the cold, and 0.62 eV at 300 K. The two states' parabolas cross 1.2 eV up, which is the classical barrier to capture without light. Any error in HSE06's gap passes into these energies. Stiff modes rule the phonons' mean energy, so the Huang–Rhys factor is a lower bound. The hole is taken from its band's edge, though by this method it first traps itself in this crystal, by 0.30 eV, which would lower the zero-phonon line by as much. In our tests in GaN, this method's emission peaks were 0.15 to 0.9 eV too low.", "At a charge of −1 the extra electrons spread widely from each of the search's usual starting structures that settled in PBEsol, whose conduction band lies too low. So four distorted starting structures were relaxed again at a k-point where that band lies 0.15 eV higher. None gave a settled structure with those electrons localised in the gap. A DX centre isn't ruled out.", "By this method an electron also traps itself in the perfect crystal, by 0.21 eV, so no more than the rest of its depth binds it to the defect.", "F₂ and O₂ are taken as no richer than at 1000 K and 1 bar, and all else is at 0 K. With the Fermi level less than 2.65 eV above the valence-band top its energy is below zero, so it would form until it had pushed the Fermi level back."]}, "run_times": {"this_property": ["Our DFT code, r²SCAN single point (24 atoms, 32 k-points): 19 s on 4 vCPUs (Intel Xeon).", "Our DFT code, HSE06 single point (24 atoms, 32 k-points): 62 s on 16 vCPUs (AMD EPYC).", "Our DFT code, r²SCAN single point with band energies (24 atoms, 75 k-points, bands at 4 k-points): 23 s on 4 vCPUs (Intel Xeon).", "Our DFT code, r²SCAN DFPT Γ-point phonons, permittivity and Born charges with their ground state (24 atoms, 72 k-points, further k-points of its own for the field's response): 95 s on 16 vCPUs (AMD EPYC).", "pydefect, finite-size charge corrections, 16 runs: 2 to 4 s each on 4 vCPUs, summing to 42 s.", "Its runs, timed or not, include those on the perfect crystal, and any on an element, but not those behind its hull of competing phases."]}}